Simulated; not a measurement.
{"formula": "V5W2Ir", "space_group": "I4/mmm", "property": "electric field gradients and quadrupole couplings", "method": {"name": "r²SCAN", "program": "dft", "known_error": "In our tests on 74 crystals, 83 quadrupole couplings of various elements lay typically 10% from the measured ones, and within 25% four times in five, though small ones can be far off."}, "notes": ["Spin–orbit coupling is left out, which can move the gradients at and beside W and Ir. In our tests it moved some heavy elements' by next to nothing, and Bi's in Bi₂Se₃ by over half."], "caution": "Some of these results are doubtful; see the notes after them.", "values": {"sites": null}, "structure": {"cell": {"a": 6.051, "c": 6.062}, "sites": [["V", "2a", 0, 0, 0], ["V", "8f", 0.25, 0.25, 0.25], ["W", "4c", 0, 0.5, 0], ["Ir", "2b", 0, 0, 0.5]], "relaxed_in": "r²SCAN", "starting_structure": "a calculated one from the Alexandria database"}, "ground_state": {"method": "r²SCAN", "program": "dft", "energy_above_hull_meV_per_atom": 31, "magnetic_order": "none"}, "notes_on_the_results": {"notes": ["The gradients are for atoms at rest. Vzz is the tensor's principal value of largest size, in 10²¹ V/m², and η its asymmetry. C_Q is the size of eQVzz/h, for ¹⁹¹Ir, which has spin 3/2 and Q = +816 mb (Stone, IAEA, INDC(NDS)-0833, 2021). A site's number counts its element's sites in the structure's order. None is given as a value, since a gradient at Ir didn't settle.", "The gradient at Ir didn't settle, since its Vzz of about −0.31 changes by 0.19 on a coarser mesh of k-points.", "Vzz at other sites: V1 +3.74, V2 −1.50 (with η = 0.85, so of unsure sign), W +20.9.", "At another element's site that isn't called unsure, a coarser mesh of k-points may change the gradient by up to a quarter, or by 0.04 × 10²¹ V/m² where it is small."]}, "run_times": {"this_property": ["r²SCAN single point with electric field gradients (8 atoms, 16×16×16 k-mesh, 800 eV cutoff): 49 s on 16 vCPUs (AMD EPYC).", "r²SCAN single point with electric field gradients (8 atoms, 12×12×12 k-mesh, 800 eV cutoff): 48 s on 4 vCPUs (AMD EPYC).", "Together these used 16 vCPU-minutes."]}}